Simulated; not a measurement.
{"formula": "WMoNi6", "space_group": "Pmm2", "property": "electric field gradients and quadrupole couplings", "method": {"name": "r²SCAN", "program": "our DFT code", "known_error": "In our tests on 74 crystals, 83 quadrupole couplings of various elements lay typically 10% from the measured ones, and within 25% four times in five, though small ones can be far off."}, "notes": ["The gradients are for atoms at rest. Vzz is the tensor's principal value of largest size. A coupling is the size of eQVzz/h, for the isotope's tabulated quadrupole moment Q (Stone, IAEA, INDC(NDS)-0833, 2021). A site's number counts its element's sites in the structure's order.", "Spin–orbit coupling is left out, which can move the gradients at and beside W. In our tests it moved some heavy elements' by next to nothing, and Bi's in Bi₂Se₃ by over half.", "The gradient at Ni1, Ni2, Ni3 and Ni4 is less sure than the known error says. In our repeats of gradients over 0.3 × 10²¹ V/m² that passed our other checks, our DFT code's and VASP's sizes differed by over a quarter at 17 of 48 sites of Ni and 12 of 44 of Ir, against 4% of all others.", "We haven't compared a gradient at W with measurement, so the known error doesn't cover it."], "caution": "Some of these results are doubtful; see the notes after them.", "structure": {"cell": {"a": 4.202, "b": 4.98, "c": 4.418}, "sites": [["W", "1a", 0, 0, 0], ["Mo", "1d", 0.5, 0.5, 0.3085], ["Ni", "1b", 0, 0.5, 0.9886], ["Ni", "1c", 0.5, 0, 0.3197], ["Ni", "2g", 0, 0.252, 0.4948], ["Ni", "2h", 0.5, 0.2485, 0.8135]], "relaxed_in": "r²SCAN", "starting_structure": "a calculated one from the Open Quantum Materials Database"}, "values": {"sites": {"W": {"Vzz_1e21_V_per_m2": 5.67, "asymmetry": 0.77}, "Mo": {"Vzz_1e21_V_per_m2": -2.26, "asymmetry": 0.52, "Vzz_axis": "along a", "isotope": "95Mo", "quadrupole_coupling_size_MHz": 1.2, "highest_NQR_line_MHz": 0.344}, "Ni1": {"Vzz_1e21_V_per_m2": 3.07, "asymmetry": 0.45, "isotope": "61Ni", "quadrupole_coupling_size_MHz": 12.0, "highest_NQR_line_MHz": 6.21}, "Ni2": {"Vzz_1e21_V_per_m2": 2.82, "asymmetry": 0.38, "isotope": "61Ni", "quadrupole_coupling_size_MHz": 11.1, "highest_NQR_line_MHz": 5.66}, "Ni3": {"Vzz_1e21_V_per_m2": 1.78, "asymmetry": 0.32, "isotope": "61Ni", "quadrupole_coupling_size_MHz": 6.97, "highest_NQR_line_MHz": 3.54}, "Ni4": {"Vzz_1e21_V_per_m2": 1.65, "asymmetry": 0.46, "isotope": "61Ni", "quadrupole_coupling_size_MHz": 6.47, "highest_NQR_line_MHz": 3.35}}}, "ground_state": {"method": "r²SCAN", "program": "our DFT code", "energy_above_hull_meV_per_atom": 0, "magnetic_order": "none"}, "notes_on_the_results": {"notes": ["By Löwdin's projections, Mo's d orbitals hold 5.46 electrons, and dxy + dx²−y² − (dxz + dyz)/2 − dz² is +0.01, with z along the axis of Vzz. These counts move charge from anions to cations, so they compare only between sites with like neighbours, and to about 0.03 electron. A positive imbalance makes Vzz more positive, but uneven p orbitals, which aren't counted, often outweigh it.", "At W, Ni1, Ni2, Ni3 and Ni4, a coarser mesh of k-points may change the gradient by up to a quarter, or by 0.04 × 10²¹ V/m² where it is small."]}, "run_times": {"this_property": ["Our DFT code, r²SCAN single point with electric field gradients, 2 runs (8 atoms): 40 s (1,980 k-points) and 56 s (4,312 k-points) on 16 vCPUs (AMD EPYC).", "Our DFT code, r²SCAN single point (8 atoms, 896 k-points): 83 s on 4 vCPUs (AMD EPYC).", "Together these used 31 vCPU-minutes."]}}